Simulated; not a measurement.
{"formula": "BaSrSb2", "space_group": "P-62m", "property": "refractive index and optical absorption", "method": {"name": "r²SCAN+rVV10 by independent particles, moved to HSE06's gap, without excitons, local fields, phonons or spin–orbit coupling", "program": "dft", "known_error": "In our tests on 54 crystals with direct gaps over 1.2 eV, it missed the refractive index measured below the gap by 3% on average, while Abbe numbers were about a quarter too high, and absorption near the edge was often only half the measured."}, "notes": ["Local fields, which are strong in a molecule or a molecular ion, would lower the index most along its bonds, and can halve the birefringence. If p, d or f levels of Sb form a band edge, spin–orbit coupling mixes them, which can brighten a weak or forbidden transition, though not one that parity forbids, and can shrink the spread between polarisations.", "The remaining notes are on the crystal's structure and ground state.", "With spin–orbit coupling a gap in r²SCAN+rVV10 is usually too narrow, so it needn't be nearer the real one than the gap without."], "caution": "Some of these results are doubtful; see the notes after them.", "values": {"refractive_index_at_long_wavelengths": 2.9, "electronic_permittivity": 8.61, "refractive_index_at_589_nm": 3.91, "refractive_index_at_589_nm_by_polarisation": {"across c": 2.91, "along c": 5.92}, "birefringence_at_long_wavelengths": 0.918, "birefringence_at_589_nm": 3.009, "abbe_number": null, "onset_of_direct_absorption_at_1_per_μm_eV": 1.6, "onset_above_band_gap_eV": 0.99, "onset_of_direct_absorption_at_10_per_μm_eV": 2.18, "direct_absorption_at_589_nm_per_μm": 9.9, "efficiency_of_an_ideal_solar_cell_0.5_μm_thick_by_direct_absorption_percent": 8.4}, "structure": {"cell": {"a": 9.018, "c": 6.819}, "sites": [["Ba", "3f", 0.3526, 0, 0], ["Sr", "3g", 0.6843, 0, 0.5], ["Sb", "2e", 0, 0, 0.2154], ["Sb", "4h", "1/3", "2/3", 0.2887]], "relaxed_in": "r²SCAN+rVV10", "starting_structure": "a calculated one from the Open Quantum Materials Database"}, "ground_state": {"method": "r²SCAN+rVV10", "program": "dft", "energy_above_hull_meV_per_atom": 14, "magnetic_order": "none"}, "notes_on_the_results": {"notes": ["Every transition is moved up by 0.35 eV, which makes the least direct gap 1.20 eV, as in HSE06. The band gap in HSE06 is 0.62 eV, and without phonons nothing is absorbed between the two.", "The transition across r²SCAN+rVV10's least direct gap, at H, is forbidden or nearly so: its Kane energy 2|p|²/m is under 0.01 eV. The first transition at that point whose mean Kane energy is 1 eV or more lies 1.07 eV higher.", "Direct absorption that is under 1 per μm, but can still matter in a thick piece, begins at the least direct gap of 1.20 eV.", "Some polarisation reaches 1 per μm at 1.54 eV, and at 1.63 eV all of them do, a spread of 0.08 eV. By axis, it is first reached at 1.63 eV across c and 1.54 eV along c.", "Up to 8 eV, the mean ε₂, smoothed by 0.1 eV, has peaks of 15 at 2.3 eV and 10 at 4.8 eV.", "Light of 589 nm lies above the direct gap, so the index there is the real part of a complex one, which we haven't tested and which can change fast with the wavelength. The mean index doesn't rise from 656 nm to 486, where it is 3.64 and 3.35, so it has no Abbe number.", "The mean indices, the absorption, its onsets and the efficiency are from n and k averaged over the three principal polarisations, whose permittivities are the eigenvalues of the complex tensor. The electronic permittivity is the mean of those eigenvalues in the static limit, and so needn't be the mean index squared. At 589 nm the three polarisations have indices of 2.91, 2.91 and 5.92, and coefficients 4πk/λ of 5.5, 5.5 and 19 per μm. Where the polarisations differ much, a real film or powder can be far from their mean, depending on its grains' size and orientation.", "Sunlight (AM1.5G) offers 61.6 mA/cm² above the band gap of 0.62 eV, of which a film 500 nm thick on a mirror, with no reflection at its front, absorbs 28.0 by direct transitions. With only the radiative loss of a perfect absorber with that gap, a film's efficiency would be 8.4%. With so indirect a gap a real film also absorbs with a phonon's help, as silicon does, and could be far more efficient.", "Spin–orbit coupling, which is left out, narrows the band gap by 0.20 eV, but hardly changes the least direct one. A solar cell's efficiency could be far from this one.", "The onsets share the error of HSE06's gap. In our tests on 27 semiconductors to which it gave under 1 eV, HSE06 missed the measured gap by 0.2 eV on average.", "The remaining notes are on the crystal's structure and ground state.", "In r²SCAN+rVV10, a gap as narrow as this crystal's is often half the real one, or less."]}, "run_times": {"this_property": ["HSE06 single point with band energies (12 atoms, 36 k-points, bands at 2 k-points): 39 s on 16 vCPUs (AMD EPYC).", "r²SCAN+rVV10 single point with independent-particle optics (12 atoms, 80 k-points, 186 bands, k·p interpolation between the k-points): 1.9 min on 4 vCPUs (AMD EPYC).", "r²SCAN+rVV10 single point with independent-particle optics (12 atoms, 80 k-points, 1 k-point for the optics, 52 empty bands): 55 s on 4 vCPUs (AMD EPYC).", "Together these used 21 vCPU-minutes."]}}